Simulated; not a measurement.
{"formula": "K2SrP2O6", "space_group": "C2/m", "property": "effective masses", "method": {"name": "r²SCAN without spin–orbit coupling or phonons, as the bare bands' conductivity masses, averaged over each edge's carriers at 300 K", "program": "The DFT code and BoltzTraP2 26.3.1", "known_error": "In our tests against HSE06 with spin–orbit coupling, r²SCAN's mean masses were 8% off for the electrons of 12 semiconductors and 13% off for the holes of nine, which were mostly too light."}, "notes": ["A carrier's mass is the harmonic mean over directions.", "The distance to the next band is the least at one k-point, among the states within 0.1 eV of the edge.", "Coordinates of k are in the reciprocal axes of the conventional cell.", "The remaining notes are on the crystal's structure and ground state.", "The gap in r²SCAN is typically 20 to 30% too narrow, by our tests."], "structure": {"cell": {"a": 10.23, "b": 5.882, "c": 6.93, "beta": 123.21}, "sites": [["K", "4i", 0.2109, 0, 0.6921], ["Sr", "2a", 0, 0, 0], ["P", "4i", 0.464, 0, 0.3198], ["O", "4i", 0.2853, 0, 0.1703], ["O", "8j", 0.0337, 0.2836, 0.2871]], "relaxed_in": "r²SCAN", "starting_structure": "a calculated one from the Alexandria database"}, "values": {"electron_mass_mₑ": 0.77, "electron_masses_by_direction_mₑ": {"at 8° from the normal to the bc plane": 0.62, "along b": 0.7, "at 8° from c": 1.2}, "electron_density_of_states_mass_mₑ": 0.8, "effective_density_of_conduction_states_at_300_K_per_cm3": 1.8e+19, "conduction_bottom_at": "Γ", "distance_to_the_next_conduction_band_eV": 1.11, "hole_mass_mₑ": 1.6, "hole_masses_by_direction_mₑ": {"at 4° from c": 0.84, "along b": 2.2, "at 4° from the normal to the bc plane": 4.7}, "hole_density_of_states_mass_mₑ": 1.9, "effective_density_of_valence_states_at_300_K_per_cm3": 6.4e+19, "valence_top_at": "zone-boundary point k = (0, 0, 0.5)", "distance_to_the_next_valence_band_eV": 0.58}, "ground_state": {"method": "r²SCAN", "program": "dft", "energy_above_hull_meV_per_atom": 21, "magnetic_order": "none"}, "run_times": {"this_property": ["r²SCAN single point with band energies (11 atoms, 60 k-points, bands at 88 k-points): 15 s on 4 vCPUs (Intel Xeon).", "r²SCAN single point with band energies, 4 runs (11 atoms, 60 k-points): from 6 s (bands at 297 k-points) to 9 s (bands at 320 k-points) on 16 vCPUs, summing to 29 s.", "BoltzTraP2, band interpolation and Boltzmann transport (11 atoms, 2 bands, 608 irreducible k-points): 5 s on 4 vCPUs (Intel Xeon).", "Together these used 9.1 vCPU-minutes."]}}